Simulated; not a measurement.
{"conductor": "WSi2 (C11b)", "space_group": "I4/mmm (139)", "shape": "a free-standing wire along [110]", "atoms_in_the_bare_cut's_repeat": "W8Si16", "nominal_diameter_nm_at_r²SCAN's_lattice": 0.95, "series": ["The wires of WSi2 (C11b) along [110]"], "about": "The ballistic conductance counts the channels that are open along the current, with the atoms at rest. It's the most that this perfect periodic structure could pass, with ideal contacts, and isn't a resistivity: a real line conducts far less once it's longer than a mean free path, and roughness can scatter its surface's states most.", "method": "Plane-wave PAW DFT in VASP, in r²SCAN, PBEsol, RPBE and PBEsol+SOC, at 450 eV, with the datasets Si and W_sv, about 11 Å of vacuum and no dipole correction. The structure is r²SCAN's, and in PBEsol and RPBE it's scaled evenly to that method's own bulk volume, without being relaxed again. PBEsol+SOC adds spin–orbit coupling to PBEsol's converged potential, without further self-consistency. The self-consistent run, which gives the work function, has a Gaussian smearing of 0.06 eV, and k-points that span 60 Å or more. In its fixed potential we took the bands and their slopes at 54 k-points in r²SCAN, on a mesh that is 3 times as fine near the Fermi level. Our own script then continued each level linearly across its cell of that mesh, found the chemical potential at 300 K, and averaged the number of open channels over the electrons' energies. The bulk's values are calculated likewise, along the same direction. The nominal diameter and cross-section are those of a cylinder that holds the conductor's atoms at the bulk's mean volume for an atom. The excess energy is at 0 K, over as much of the bulk crystal as its atoms make. 1 fΩ m² is 10⁻¹⁵ Ω m², and one quantum is 77.5 µS.", "structure_found_by": "Of the round cuts of about this diameter through the crystal, we took the one that breaks the fewest bonds for its girth and keeps near the formula, by a count of bonds and not by DFT. It keeps r²SCAN's bulk lattice along its axis, in the shortest repeat. PBEsol relaxed all its atoms, both as cut and from a shaken start with no symmetry. The shaken one ended 0.274 eV lower, and r²SCAN then relaxed that. Longer repeats and other packings weren't searched, so it needn't be the lowest form, and a real wire might reconstruct or break up. r²SCAN's relaxation has 0.1 eV of smearing, and k-points that span 40 Å or more. With those it also tried a start with parallel moments and one with mixed signs. No moment of 0.1 μB stayed that lowers the cell by 3 meV, so the final runs start with no spin. r²SCAN was also searched again with its final run's settings, from parallel and mixed moments, and the lowest settled state is taken if it's over 3 meV lower, in that method alone and with no further relaxation.", "tests": "Our sums gave free electrons' exact conductance within 1% in one, two and three dimensions, but they can miscount at a node or a small gap, usually upwards, unless the mesh there is very fine. Several metals' bulk conductances are within about 1% of those that a second code, our DFT code, gave by another method, and CoSi's and CuAl2's within 3%. A finer mesh moved most tested bulks' by at most about 1%. In six wires, of Cu, Ru, Mo, NiAl, CoSi and NbAs, a cutoff of 600 eV, 5 Å more vacuum or denser k-points in the self-consistent run moved r²SCAN's conductance by at most 1.3%, its excess energy by 0.2% and its work function by 0.09 eV (2%). Two other settings matter more. ", "lab_check": "The conductance hasn't been checked against measurements. The work functions missed our check, on 24 clean faces of ten elements, in films of 1.5 nm or more, against Derry, Kern and Worth's recommended values (as arXiv:1902.07811 quotes them). On average r²SCAN's were 0.28 eV (5.9%) off, PBEsol's 0.20 eV (4.2%) and RPBE's 0.41 eV (8.7%), mostly too low, where our mark was 5%. Their changes between faces were 38 to 43% off, against a mark of 35%, though about 89% had the right sign.", "doubts": ["Some of these results are doubtful; see the notes after them."], "results": {"r²SCAN": {"ballistic_conductance_along": {"[110]": {"in_quanta_of_2e2_over_h": 2.69, "per_area_of_the_cross_section_per_fOhm_m2": 0.294, "the_bulk's_per_fOhm_m2": 0.131, "over_the_bulk's": 2.24, "quanta_with_the_chemical_potential_shifted_by_eV": {"-0.2": 2.87, "-0.1": 2.65, "+0.1": 2.69, "+0.2": 1.94}, "conductivity_over_the_bulk's_if_all_states_had_one_lifetime": 1.06}}, "density_of_states_at_the_chemical_potential_per_eV_and_atom_of_the_conductor": 0.287, "the_bulk's_density_of_states": 0.0638, "work_function_eV": 4.35, "excess_energy_eV_per_atom": 0.884, "excess_energy_per_nominal_surface_J_m2": 2.5}, "PBEsol": {"lengths_scaled_by": 0.9988, "ballistic_conductance_along": {"[110]": {"in_quanta_of_2e2_over_h": 2.6, "per_area_of_the_cross_section_per_fOhm_m2": 0.284, "the_bulk's_per_fOhm_m2": 0.138, "over_the_bulk's": 2.07, "quanta_with_the_chemical_potential_shifted_by_eV": {"-0.2": 2.87, "-0.1": 2.4, "+0.1": 2.68, "+0.2": 2.64}, "conductivity_over_the_bulk's_if_all_states_had_one_lifetime": 1.11}}, "density_of_states_at_the_chemical_potential_per_eV_and_atom_of_the_conductor": 0.335, "the_bulk's_density_of_states": 0.073, "work_function_eV": 4.37, "excess_energy_eV_per_atom": 0.953, "excess_energy_per_nominal_surface_J_m2": 2.71}, "RPBE": {"lengths_scaled_by": 1.0097, "ballistic_conductance_along": {"[110]": {"in_quanta_of_2e2_over_h": 2.49, "per_area_of_the_cross_section_per_fOhm_m2": 0.267, "the_bulk's_per_fOhm_m2": 0.133, "over_the_bulk's": 2.01, "quanta_with_the_chemical_potential_shifted_by_eV": {"-0.2": 2.89, "-0.1": 2.66, "+0.1": 2.69, "+0.2": 2.24}, "conductivity_over_the_bulk's_if_all_states_had_one_lifetime": 1.08}}, "density_of_states_at_the_chemical_potential_per_eV_and_atom_of_the_conductor": 0.331, "the_bulk's_density_of_states": 0.0739, "work_function_eV": 4.24, "excess_energy_eV_per_atom": 0.782, "excess_energy_per_nominal_surface_J_m2": 2.17}, "PBEsol+SOC": {"lengths_scaled_by": 0.9988, "ballistic_conductance_along": {"[110]": {"in_quanta_of_2e2_over_h": 2.48, "per_area_of_the_cross_section_per_fOhm_m2": 0.272, "the_bulk's_per_fOhm_m2": 0.132, "over_the_bulk's": 2.06, "quanta_with_the_chemical_potential_shifted_by_eV": {"-0.2": 2.38, "-0.1": 2.42, "+0.1": 3.14, "+0.2": 2.37}, "conductivity_over_the_bulk's_if_all_states_had_one_lifetime": 0.8}}, "density_of_states_at_the_chemical_potential_per_eV_and_atom_of_the_conductor": 0.365, "the_bulk's_density_of_states": 0.073}}, "agreement_on_the_conductance_per_area": {"[110]": {"range_across_methods_as_percent_of_their_mean": 10, "it_is": "above the bulk's in every method"}}, "inside_the_wire": {"about": "In r²SCAN. The shares of the conductance along [110] weigh each state by its projections on the atoms' spheres, which favour d orbitals.", "a_bond_joins_atoms_of_the_ideal_cut_within_A": 3.13, "percent_of_the_bulk's_bonds_lost": 27, "mean_change_in_a_bond's_length_percent": -0.4, "widest_distance_across_between_nuclei_A": 8.5, "percent_of_atoms_that_lost_a_bond": 75, "percent_of_the_conductance_on_those": 88}, "structure_in_r²SCAN": {"repeat_A": [[4.5451, 0.0, 0.0]], "currents'_directions": {"[110]": [1.0, 0.0, 0.0]}, "atoms_A": [["Si", 2.376, 3.749, 8.474], ["W", 0.122, 3.84, 7.14], ["Si", 0.092, 3.781, 9.717], ["Si", -0.114, 6.067, 8.479], ["W", 2.141, 5.981, 7.144], ["Si", 2.17, 6.031, 9.722], ["Si", 2.311, 3.763, 5.848], ["W", 2.366, 3.828, 11.017], ["Si", 0.225, 1.498, 8.509], ["Si", -0.048, 6.063, 5.852], ["W", -0.103, 5.979, 11.021], ["W", 2.512, 1.668, 7.2], ["Si", 2.435, 1.485, 9.809], ["Si", 0.269, 1.137, 6.186], ["W", 0.149, 1.678, 10.947], ["Si", 0.104, 3.68, 12.253], ["Si", -0.503, 2.819, 4.734], ["Si", 2.037, 8.319, 8.522], ["W", -0.249, 8.153, 7.212], ["Si", -0.172, 8.327, 9.822], ["Si", 2.159, 6.123, 12.258], ["Si", 2.766, 7.011, 4.742], ["Si", 1.994, 8.688, 6.199], ["W", 2.114, 8.13, 10.959]]}, "notes_on_the_results": {"doubts": ["An atom moved by 1.1 Å from the ideal cut, so this has partly rebuilt itself, and may no longer have the named faces or the crystal's packing."]}, "run_times": ["r²SCAN relaxation of a bulk crystal, in VASP, 2 runs (3 atoms): 59 to 133 s each on 16 vCPUs (AMD EPYC, Intel Xeon).", "r²SCAN bands of a bulk crystal, in VASP (3 atoms): 1,541 s on 32 vCPUs (Intel Xeon).", "PBEsol relaxation of a bulk crystal, in VASP, 2 runs (3 atoms): 16 to 63 s each on 16 vCPUs (AMD EPYC, Intel Xeon).", "PBEsol bands of a bulk crystal, in VASP (3 atoms): 377 s on 32 vCPUs (Intel Xeon).", "RPBE relaxation of a bulk crystal, in VASP, 2 runs (3 atoms): 25 to 100 s each on 16 vCPUs (AMD EPYC, Intel Xeon).", "RPBE bands of a bulk crystal, in VASP (3 atoms): 729 s on 32 vCPUs (AMD EPYC).", "PBEsol bands with spin–orbit coupling of a bulk crystal, in VASP (3 atoms): 2,118 s on 32 vCPUs (Intel Xeon).", "PBEsol relaxation of a wire, in VASP, which ended unfinished (24 atoms): 1,267 s on 32 vCPUs (AMD EPYC).", "PBEsol relaxation of a wire, in VASP, 2 runs (24 atoms): 402 to 691 s each on 32 vCPUs (AMD EPYC, Intel Xeon).", "r²SCAN relaxation of a wire, in VASP (24 atoms): 1,148 s on 32 vCPUs (Intel Xeon).", "r²SCAN single point of a wire, in VASP, 4 runs (24 atoms): 480 to 1,018 s each on 32 vCPUs (AMD EPYC, Intel Xeon).", "r²SCAN bands of a wire, in VASP (24 atoms): 1,256 s on 32 vCPUs (Intel Xeon).", "r²SCAN single point of a bulk crystal, in VASP (3 atoms): 229 s on 16 vCPUs (Intel Xeon).", "PBEsol bands of a wire, in VASP (24 atoms): 686 s on 32 vCPUs (Intel Xeon).", "PBEsol single point of a bulk crystal, in VASP (3 atoms): 71 s on 16 vCPUs (Intel Xeon).", "RPBE bands of a wire, in VASP (24 atoms): 933 s on 32 vCPUs (AMD EPYC).", "RPBE single point of a bulk crystal, in VASP (3 atoms): 90 s on 16 vCPUs (Intel Xeon).", "PBEsol bands with spin–orbit coupling of a wire, in VASP (24 atoms): 2,208 s on 32 vCPUs (Intel Xeon)."]}